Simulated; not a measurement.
{"material": "amorphous SiO₂/largely crystalline HfO₂ with an oxide layer of 50% Bi and 50% Sc, at 3.6×10¹⁴ cations/cm²", "family": "thinner and thicker dipole layers between amorphous silica and largely crystalline hafnia", "design": {"dopant": "Sc", "codopant": "Bi", "share": 50, "cations": 4}, "added_cations_1e14_per_cm2": {"Bi": 1.81, "Sc": 1.81}, "method": "Learned potentials made this structure. NEP89 quenched the two films, and PET-MAD relaxed them, and then, with every mass set to 25 u, melted the middle of the stack at 5000 K, held it at 3200 K for 4.5 ps, cooled it to 1400 K in 9 ps and then to 100 K, and relaxed it. r²SCAN at 500 eV (PAW, Γ point, dipole correction) then relaxed it for up to 12 steps, towards 0.12 eV/Å. Atoms tagged 0 stayed where the potentials put them, and those tagged 2 moved as one body. The undoped stacks' and crystalline oxides' values were calculated beforehand in the DFT code, with the same PAW files. A threshold shift is the vacuum step of a blank, which is the same stack with a layer of HfO₂, less this stack's. The blank's layer has as many cations as this one. What HSE06 adds to the blank is taken from a blank with eight. No cell was tested for whether bonds still join the silica to the hafnia.", "check_against_measurements": "At this dose the method failed its check. With La, Al and Y, mean shifts from the blank were 0.165 V off, where predicting no shift gives 0.166, though the three came out in the measured order. From the stack with no layer, which wasn't the check's zero, they were 0.05 V off. The measured values were interpolated or scaled from other doses, and the other elements and quantities are unchecked at this one. No measured shift was compared for Bi. Measured with Sc alone, in other stacks: −0.05 V for a whole film of its oxide, with fixed charge taken out (Adachi et al., ECS Transactions 11(4), 157, 2007).", "limits": "There is no silicon channel, gate metal or fixed charge, and the layer was put at the interface by hand. The potentials have no explicit long-range electrostatics. PET-MAD's energies favour large dipoles more than r²SCAN's do, so it probably exaggerates differences between layers. The slab's free faces can set its gap. The melt's height is fixed by an assumed volume for each oxide, which the added thickness mostly repeats.", "note": "This is one small glass. Its step scatters from glass to glass by 0.6 to 1.2 V, depending on the layer, so only the mean of many is a prediction. A state's shares are as the DFT code divides it among the atoms, and another division would give other shares.", "zero_of_the_shifts": "The blank only adds HfO₂ to HfO₂, which should shift nothing, yet its vacuum step lies 0.21 ± 0.05 V from that of the stack with no layer, for an unknown cause. So the zero of these shifts is unsure by about that much, and those from the blank were mostly more negative than the measured ones.", "threshold_shift_of_all_cells_V": {"mean": -0.332, "standard_error": 0.062, "cells": 126, "mean_from_the_stack_with_no_layer": -0.119}, "r2SCAN": {"vacuum_step_hafnia_less_silica_eV": -1.531, "slab_gap_eV": 3.45, "highest_filled_state_shares": {"O": 0.94, "Si": 0.04, "Hf": 0.0, "Sc": 0.02, "Bi": 0.0}, "lowest_empty_state_shares": {"O": 0.45, "Si": 0.01, "Hf": 0.08, "Sc": 0.0, "Bi": 0.45}, "threshold_shift_V": 0.102, "largest_force_left_eV_per_angstrom": 0.084, "dopants": {"Bi": {"effective_coordination_number": 3.22, "oxygen_bond_angstrom": 2.147, "share_of_its_oxygens_on_Si": 0.29, "share_of_its_oxygens_on_Hf": 0.86}, "Sc": {"effective_coordination_number": 4.46, "oxygen_bond_angstrom": 2.062, "share_of_its_oxygens_on_Si": 0.4, "share_of_its_oxygens_on_Hf": 0.6}}, "Si_O_Si_bridges": 45, "oxygens_on_one_Si": 6, "O_O_bonds": 0}, "structure_from_the_learned_potentials": {"cell_angstrom": [10.5, 10.5, 28.0], "elements": "O O O O O Si Si O O O O O O O Si O O Si O O O Si Si Si Si O O Si O O O Si O Si O O O O O O O Si O O O Si O Si O O Si Si O O Si O Si O O Si Si O O O Si O Si O O Si O Si O O O O Hf Hf O Hf Hf O O O O O O O O Hf O O Hf Hf O Hf O Hf Hf O O O Hf O Hf Hf O Hf O Hf O O O O Hf O Hf Hf O Hf O Hf O Hf O O O O O O O O O O O O O O O Hf Hf Hf O O O O O O Sc Bi O Sc Bi O", "tags": "0001000011000001111000010111010011111001001001101011111011010011100111102112122122111112222121222111112112221121221212221112111222121122212121121111111111", "positions_angstrom": [[8.595, 2.858, 5.261], [7.49, 2.323, 7.571], [4.572, 2.184, 7.856], [4.618, 6.308, 11.917], [8.938, 7.068, 8.513], [7.246, 3.088, 6.162], [4.482, 1.883, 6.266], [7.182, 4.684, 6.445], [7.611, 2.904, 11.844], [4.8, 0.067, 9.45], [0.291, 10.341, 7.926], [3.583, 8.041, 5.809], [9.866, 8.601, 6.22], [5.073, 6.066, 6.373], [10.054, 2.414, 5.863], [9.785, 4.126, 12.192], [2.035, 5.646, 11.993], [4.793, 1.67, 9.346], [3.623, 2.183, 10.369], [5.875, 2.416, 5.582], [7.478, 7.368, 6.411], [3.532, 6.531, 6.413], [8.811, 2.454, 8.493], [4.43, 7.925, 11.871], [6.568, 6.095, 6.948], [8.919, 3.612, 9.592], [2.272, 10.297, 10.237], [3.828, 2.239, 11.971], [2.935, 6.519, 7.934], [3.465, 4.926, 9.945], [10.207, 0.818, 5.525], [3.209, 9.513, 6.397], [3.931, 3.833, 12.338], [1.061, 9.523, 10.997], [0.949, 10.145, 12.468], [2.192, 10.496, 14.853], [8.945, 1.118, 9.38], [2.65, 5.409, 5.6], [6.499, 6.269, 8.569], [6.219, 2.088, 9.952], [4.184, 0.282, 6.021], [2.167, 3.931, 6.141], [0.988, 5.76, 9.627], [8.343, 9.506, 8.038], [10.048, 2.59, 7.473], [7.72, 6.698, 9.618], [5.274, 1.583, 12.349], [9.527, 10.202, 8.935], [7.914, 5.532, 10.742], [0.786, 3.398, 5.437], [3.54, 5.176, 11.536], [1.41, 0.744, 13.572], [10.097, 9.545, 10.291], [4.095, 8.3, 10.337], [0.957, 6.55, 11.054], [2.064, 4.099, 7.775], [3.539, 9.574, 9.516], [3.301, 8.337, 12.962], [1.741, 9.798, 5.801], [8.59, 4.055, 11.134], [8.673, 8.107, 7.243], [3.147, 9.31, 7.999], [1.567, 8.006, 10.811], [5.758, 8.692, 12.372], [7.25, 9.016, 11.778], [3.262, 2.797, 5.736], [2.335, 5.307, 8.846], [7.403, 8.088, 10.44], [7.312, 0.145, 11.539], [6.677, 1.646, 11.455], [8.268, 8.616, 12.947], [0.245, 10.005, 6.336], [3.966, 2.774, 22.672], [5.256, 2.888, 19.002], [2.606, 2.732, 19.088], [1.524, 2.773, 22.733], [9.423, 0.987, 18.57], [2.674, 4.523, 22.307], [9.174, 8.023, 20.718], [9.309, 8.157, 18.687], [0.085, 6.272, 21.208], [9.214, 9.778, 22.669], [7.213, 6.778, 15.38], [6.071, 2.984, 15.268], [0.126, 7.944, 17.169], [0.065, 4.738, 17.017], [0.076, 0.789, 16.921], [9.214, 2.777, 22.671], [6.772, 2.775, 22.726], [2.672, 1.023, 22.306], [6.453, 1.025, 20.907], [2.598, 6.148, 18.028], [7.92, 4.524, 22.3], [9.36, 4.536, 18.492], [1.524, 9.771, 22.731], [0.087, 2.774, 21.202], [9.176, 1.031, 20.715], [6.382, 6.23, 17.042], [1.146, 9.586, 16.578], [2.744, 9.954, 17.891], [8.181, 1.816, 17.126], [5.057, 6.311, 19.027], [2.673, 8.022, 22.308], [7.55, 7.573, 17.991], [1.175, 6.207, 16.315], [5.335, 6.275, 21.198], [6.449, 4.525, 20.909], [7.92, 8.024, 22.3], [10.245, 6.668, 12.042], [3.765, 1.177, 18.504], [3.926, 1.025, 20.721], [4.841, 4.85, 16.814], [6.773, 6.275, 22.724], [3.966, 9.777, 22.678], [6.374, 2.725, 17.144], [3.924, 8.029, 20.721], [3.828, 7.89, 18.535], [7.923, 1.025, 22.298], [1.202, 1.024, 20.917], [0.088, 9.772, 21.202], [7.659, 9.656, 15.775], [8.686, 8.054, 14.759], [3.677, 2.628, 16.935], [5.336, 2.774, 21.199], [1.902, 5.125, 14.856], [2.634, 1.65, 12.891], [10.124, 2.795, 19.104], [1.2, 4.525, 20.921], [1.526, 6.272, 22.739], [3.969, 6.275, 22.675], [0.041, 9.793, 19.091], [6.774, 9.776, 22.726], [10.053, 6.302, 19.152], [0.15, 1.547, 14.136], [9.171, 4.531, 20.716], [3.922, 4.529, 20.718], [9.214, 6.274, 22.68], [8.044, 9.962, 18.669], [1.201, 8.019, 20.919], [6.522, 9.563, 17.467], [5.335, 9.776, 21.203], [3.645, 4.326, 18.567], [10.148, 9.497, 15.097], [6.451, 8.026, 20.909], [10.136, 6.598, 14.862], [2.429, 8.027, 15.892], [5.119, 8.009, 16.966], [5.066, 9.578, 19.09], [9.272, 0.76, 15.381], [4.034, 3.674, 15.143], [5.536, 0.822, 17.279], [0.308, 5.31, 13.417], [3.874, 9.091, 14.799], [7.484, 4.554, 17.711]]}, "structure_after_r2SCAN": {"cell_angstrom": [10.5, 10.5, 28.0], "elements": "O O O O O Si Si O O O O O O O Si O O Si O O O Si Si Si Si O O Si O O O Si O Si O O O O O O O Si O O O Si O Si O O Si Si O O Si O Si O O Si Si O O O Si O Si O O Si O Si O O O O Hf Hf O Hf Hf O O O O O O O O Hf O O Hf Hf O Hf O Hf Hf O O O Hf O Hf Hf O Hf O Hf O O O O Hf O Hf Hf O Hf O Hf O Hf O O O O O O O O O O O O O O O Hf Hf Hf O O O O O O Sc Bi O Sc Bi O", "tags": "0001000011000001111000010111010011111001001001101011111011010011100111102112122122111112222121222111112112221121221212221112111222121122212121121111111111", "positions_angstrom": [[8.595, 2.858, 5.261], [7.49, 2.323, 7.571], [4.572, 2.184, 7.856], [4.614, 6.303, 11.93], [8.938, 7.068, 8.513], [7.246, 3.088, 6.162], [4.482, 1.883, 6.266], [7.182, 4.684, 6.445], [7.593, 2.925, 11.838], [4.813, 0.061, 9.452], [0.291, 10.341, 7.926], [3.583, 8.041, 5.809], [9.866, 8.601, 6.22], [5.073, 6.066, 6.373], [10.054, 2.414, 5.863], [9.793, 4.117, 12.163], [2.026, 5.654, 11.973], [4.792, 1.664, 9.337], [3.608, 2.175, 10.34], [5.875, 2.416, 5.582], [7.478, 7.368, 6.411], [3.532, 6.531, 6.413], [8.811, 2.454, 8.493], [4.437, 7.924, 11.878], [6.568, 6.095, 6.948], [8.898, 3.621, 9.583], [2.284, 10.287, 10.24], [3.808, 2.238, 11.938], [2.935, 6.519, 7.934], [3.468, 4.932, 9.938], [10.207, 0.818, 5.525], [3.209, 9.513, 6.397], [3.901, 3.829, 12.309], [1.065, 9.514, 10.986], [0.956, 10.118, 12.465], [2.177, 10.557, 14.833], [8.95, 1.12, 9.38], [2.65, 5.409, 5.6], [6.499, 6.269, 8.569], [6.208, 2.11, 9.944], [4.184, 0.282, 6.021], [2.167, 3.931, 6.141], [0.982, 5.754, 9.615], [8.343, 9.506, 8.038], [10.048, 2.59, 7.473], [7.717, 6.706, 9.612], [5.258, 1.598, 12.333], [9.527, 10.202, 8.935], [7.914, 5.548, 10.741], [0.786, 3.398, 5.437], [3.53, 5.185, 11.526], [1.391, 0.757, 13.533], [10.099, 9.542, 10.287], [4.1, 8.294, 10.343], [0.943, 6.55, 11.034], [2.064, 4.099, 7.775], [3.55, 9.568, 9.514], [3.316, 8.341, 12.972], [1.741, 9.798, 5.801], [8.582, 4.067, 11.124], [8.673, 8.107, 7.243], [3.147, 9.31, 7.999], [1.566, 7.997, 10.798], [5.771, 8.688, 12.371], [7.246, 9.034, 11.749], [3.262, 2.797, 5.736], [2.335, 5.307, 8.846], [7.393, 8.103, 10.416], [7.289, 0.163, 11.517], [6.664, 1.668, 11.442], [8.302, 8.66, 12.894], [0.245, 10.005, 6.336], [4.018, 2.859, 22.582], [5.305, 2.98, 18.916], [2.644, 2.806, 19.03], [1.576, 2.858, 22.642], [9.46, 1.076, 18.476], [2.725, 4.608, 22.216], [9.225, 8.107, 20.628], [9.326, 8.235, 18.604], [0.137, 6.357, 21.118], [9.266, 9.863, 22.578], [7.26, 6.84, 15.314], [6.092, 3.038, 15.199], [0.108, 8.005, 17.072], [0.114, 4.792, 16.946], [0.093, 0.878, 16.827], [9.265, 2.862, 22.58], [6.824, 2.86, 22.635], [2.724, 1.107, 22.215], [6.505, 1.11, 20.817], [2.638, 6.219, 17.971], [7.971, 4.609, 22.209], [9.404, 4.619, 18.41], [1.576, 9.856, 22.641], [0.139, 2.859, 21.112], [9.228, 1.116, 20.624], [6.417, 6.309, 16.969], [1.143, 9.664, 16.561], [2.787, 10.046, 17.823], [8.204, 1.891, 17.051], [5.114, 6.41, 18.937], [2.724, 8.106, 22.218], [7.567, 7.671, 17.912], [1.204, 6.284, 16.251], [5.387, 6.36, 21.108], [6.501, 4.61, 20.818], [7.972, 8.109, 22.21], [10.233, 6.666, 12.021], [3.811, 1.252, 18.424], [3.977, 1.11, 20.63], [4.884, 4.929, 16.724], [6.825, 6.36, 22.633], [4.018, 9.862, 22.587], [6.42, 2.816, 17.071], [3.976, 8.114, 20.631], [3.868, 7.961, 18.445], [7.974, 1.11, 22.207], [1.253, 1.109, 20.826], [0.14, 9.857, 21.111], [7.689, 9.727, 15.692], [8.734, 8.107, 14.698], [3.69, 2.719, 16.872], [5.387, 2.859, 21.109], [1.938, 5.201, 14.805], [2.617, 1.641, 12.843], [10.162, 2.878, 19.017], [1.251, 4.61, 20.83], [1.578, 6.357, 22.648], [4.02, 6.36, 22.584], [0.089, 9.867, 18.974], [6.826, 9.86, 22.636], [10.098, 6.386, 19.063], [0.13, 1.589, 14.045], [9.222, 4.616, 20.625], [3.974, 4.614, 20.628], [9.266, 6.359, 22.589], [8.083, 10.048, 18.592], [1.253, 8.104, 20.829], [6.559, 9.649, 17.388], [5.386, 9.86, 21.112], [3.671, 4.391, 18.494], [10.176, 9.561, 15.045], [6.503, 8.111, 20.819], [10.176, 6.646, 14.807], [2.464, 8.108, 15.894], [5.147, 8.097, 16.865], [5.116, 9.654, 19.002], [9.268, 0.811, 15.3], [4.066, 3.741, 15.075], [5.568, 0.911, 17.202], [0.307, 5.313, 13.393], [3.888, 9.184, 14.774], [7.528, 4.642, 17.625]]}, "run_times": ["melt and quench of 2 cells with the learned potential PET-MAD, 64 runs (154 atoms): 2,175 to 4,203 s each on 4 vCPUs (AMD EPYC, Intel Xeon).", "r²SCAN relaxation, 128 runs (154 atoms): 75 to 1,168 s each on 16 vCPUs (AMD EPYC, Intel Xeon).", "HSE06 single point, 4 runs (154 atoms): 345 to 671 s each on 16 vCPUs (AMD EPYC, Intel Xeon)."]}